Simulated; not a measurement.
{"formula": "TlSrTaS4", "space_group": "P2_1/m", "property": "relaxed structure and formation energy", "method": {"name": "r²SCAN+rVV10", "program": "our DFT code"}, "notes": ["A learned potential took the relaxation's first steps, and DFT finished it. No distortion of lower symmetry was looked for, except any that an order of spins or orbitals brings, so the crystal may be unstable against one.", "The values with spin–orbit coupling rest on a further run, with no atom moved. All the others leave it out. In our tests on six compounds, our DFT code and VASP differed by 0.01 eV per atom on average in the coupling's effect on the formation energy.", "The hull is built from a list of measured and predicted phases of these elements, in the same method. Most of those were relaxed by a learned potential and then loosely by DFT, which in a few left the potential's cell as it was.", "In our tests the cohesive energies of 22 transition metals missed by 0.4 eV per atom on average, and a compound carries its elements' errors in proportion.", "Without spin–orbit coupling, which lowers free atoms of Tl, Pb, Bi and Po, the cohesive energy is too high.", "A label such as S1 counts that element's sites, in the structure's order.", "Our list of phases has no other structure of this formula, so none was compared.", "The gap in r²SCAN+rVV10 is typically 20 to 30% too narrow, by our tests."], "caution": "Some of these results are doubtful; see the notes after them.", "structure": {"cell": {"a": 7.011, "b": 6.821, "c": 8.623, "beta": 107.68}, "sites": [["Tl", "2e", 0.229, 0.25, 0.4345], ["Sr", "2e", 0.2655, 0.25, 0.943], ["Ta", "2e", 0.7137, 0.25, 0.8088], ["S", "2e", 0.9051, 0.25, 0.073], ["S", "2e", 0.9081, 0.25, 0.6412], ["S", "4f", 0.4987, 0.0093, 0.2361]], "relaxed_in": "r²SCAN+rVV10", "before_relaxation": {"source": "a calculated one from the Alexandria database", "space_group": "P2_1/m", "cell": {"a": 7.129, "b": 6.958, "c": 8.836, "beta": 106.81}, "sites": [["Tl", "2e", 0.2362, 0.25, 0.4303], ["Sr", "2e", 0.2683, 0.25, 0.943], ["Ta", "2e", 0.7233, 0.25, 0.8163], ["S", "2e", 0.9109, 0.25, 0.0729], ["S", "2e", 0.9174, 0.25, 0.6518], ["S", "4f", 0.4863, 0.0067, 0.2276]]}}, "values": {"formation_energy_eV_per_atom": -1.372, "energy_above_hull_meV_per_atom": 24, "cohesive_energy_eV_per_atom": 4.94, "band_gap_eV": 2.75, "gap_is_direct": true, "least_direct_gap_eV": 2.75, "density_g_per_cm3": 5.08, "volume_Å3_per_atom": 28.06, "magnetic_order": "none", "formation_energy_with_spin_orbit_eV_per_atom": -1.346, "band_gap_with_spin_orbit_eV": 2.72, "least_direct_gap_with_spin_orbit_eV": 2.72, "dimensions_of_bonding": 3, "is_polar": false, "nearest_neighbours_Å": {"Ta–S": 2.27, "Sr–S": 3.02, "Tl–S": 3.25}, "neighbours": {"Tl": "8 S at 3.25 to 3.55 Å", "Sr": "8 S (6 at 3.02 to 3.13 and 2 at 3.60 Å) [1 more S at 4.28 Å]", "Ta": "4 S at 2.27 Å [TaS₄ tetrahedron, angles 102 to 112°]", "S1": "1 Ta at 2.27 Å, 3 Sr (1 at 3.06 and 2 at 3.60 Å) and 1 Tl at 3.25 Å", "S2": "1 Ta at 2.27 Å, 1 Sr at 3.02 Å and 3 Tl (1 at 3.27 and 2 at 3.55 Å)", "S3": "1 Ta at 2.27 Å, 2 Sr at 3.04 and 3.13 Å and 2 Tl at 3.34 and 3.40 Å"}, "shortest_distances_of_other_pairs_Å": {"Sr–Ta": 3.66, "Tl–Ta": 3.91}, "lowest_mixture_of_other_formulas": [{"formula": "TlTaS3", "space_group": "Pnma", "share_of_atoms": 0.714, "formation_energy_eV_per_atom": -0.959, "structure_is_from": "the Materials Project"}, {"formula": "SrS", "space_group": "Fm-3m", "share_of_atoms": 0.286, "formation_energy_eV_per_atom": -2.489, "structure_is_from": "the Materials Project"}], "energy_above_that_mixture_meV_per_atom": 24}, "notes_on_the_results": {"notes": ["In a separate calculation of its elastic constants at 0 K, a strain lowered the structure's energy, so it came out mechanically unstable. These values are for it undistorted.", "Through its 8 S, Tl shares faces with 2 Sr, edges with 4 Tl, 2 Sr and 3 Ta, and corners with 2 Tl, 4 Sr and 2 Ta. Through its 8 S, Sr shares faces with 2 Tl, edges with 2 Tl, 4 Sr and 4 Ta, and corners with 4 Tl and 2 Sr. Through its 4 S, Ta shares edges with 3 Tl and 4 Sr, and corners with 2 Tl.", "The formation energy is relative to hcp Tl, fcc Sr (ferromagnetic in r²SCAN+rVV10, unlike the real metal; the moments lower that metal by about 8 meV per Sr atom), bcc Ta and orthorhombic S₈.", "No moments survive from a start with parallel spins.", "The band gap is direct, at Γ. The valence bands are as high at a point near k = (0.13, 0, 0), to within 0.01 eV. Here k is in the reciprocal axes of the conventional cell."], "on_the_method": {"known_error": "On compounds with a large volume per atom in our tests, it missed measured formation enthalpies by 0.06 eV per atom and volumes by 1.7% on average. Its competing phases and elements may have used any of our builds. Put on one zero, their energies agreed within 0.13 meV per atom in nine of ten, but about one magnetic run in fifty ended in another state."}}, "run_times": {"relaxation_and_ground_state": ["The learned potential PET-MAD, first guess at the structure, which DFT may not use (14 atoms): 18 s on 4 vCPUs (AMD EPYC).", "Our DFT code, r²SCAN+rVV10 single point, 2 runs (14 atoms): 16 s (3×3×3 k-mesh) and 27 s (24 k-points, spin-polarised) on 4 vCPUs (Intel Xeon).", "Our DFT code, r²SCAN+rVV10 relaxation, 2 runs (14 atoms): 5 s (96 k-points, 2 steps) and 13 s (24 k-points, 8 steps) on 16 vCPUs.", "Our DFT code, r²SCAN+rVV10 single point with band energies, 2 runs (14 atoms, 24 k-points): 10 s (bands at 27 k-points) and 26 s (bands at 75 k-points) on 16 vCPUs (Intel Xeon).", "Our DFT code, r²SCAN+rVV10+SOC single point with band energies (14 atoms, 3×3×3 k-mesh, bands at 13 k-points): 20 s on 16 vCPUs (Intel Xeon).", "Together these used 24 vCPU-minutes."]}}